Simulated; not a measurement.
{"step": "Pt(MeCp)(CH3)3* → Pt(cyclo[C(CH2)CHCHCHCH])(CH3)3* + H*", "abbreviations": {"MeCp": "methylcyclopentadienyl, C6H7"}, "face": "Pt(111)", "about": "Part of a network of reactions for the thermal atomic layer deposition of Pt on itself. The slab was cut from the crystal at rev-vdW-DF2's lattice (a = 3.954 Å), and is 6.8 Å thick, with its lowest 50% of atoms held. In rev-vdW-DF2's tests of this slab with Cl, CO and an adatom, a finer k-mesh than the energies' moved an energy of adsorption by up to 0.02 eV (1.5%), a wider cell (where the site was the same) by 0.03 eV (1.7%), and more held layers by 0.04 eV (2.7%), where the percentages are of those energies' mean size.", "method": "Plane-wave PAW DFT in our DFT code. rev-vdW-DF2 made the structures and vibrations, from starts that learned potentials proposed, and r²SCAN+rVV10, optB88-vdW and RPBE are single points on those structures. optB88-vdW is close kin to rev-vdW-DF2, so their agreement shows little, and RPBE has no dispersion, so it binds large fragments too weakly. A star marks what is adsorbed. Each fragment is alone in its cell on a clean face, where a film that grows is crowded and rough. Energies are electronic, with no zero-point energy unless they say so. The slab is Pt100, with its lowest 50 atoms held, in a cell of 1.69 nm² by 27.5 Å, with a dipole correction. Its k-mesh is 2×2 shifted for structures and 2×2 shifted for energies, which are extrapolated from a Gaussian smearing of 0.2 eV. Each energy had a search for lower electronic states. rev-vdW-DF2's also tested for a magnet, and the other methods have spin only where it found one. Wavenumbers are with the slab held still, so by the reduced mass the stretch of a bond to one of its atoms is too low, by up to about half where that atom is much the lighter. Reactants and products are each at their lowest found, and apart, from runs that aren't among those timed here. For a metal complex that any cycle doses, a whole silane, H2, O2, O3 and N2O, that is only among the forms in which it lands from the gas. Free molecules and solids were relaxed in rev-vdW-DF2 too, in cells and meshes of their own, and each method has one cutoff for them and the slab. Atoms count as bonded within 1.22 times the sum of their covalent radii plus 0.1 Å, and hollows of different stacking aren't told apart.", "search": "The learned potential PET-MAD began 18 scans and 40 guesses with the bonds half made, and refined the lowest, which it also tried at 24 other places. Another learned potential climbed from 32 copies of the lowest tops. DFT tried 2 of the lowest paths, and a lower one may exist. Moves between sites and conformers are taken to be faster than the step. One calculator jumped between all these structures, which is the likely cause of any warning on its trajectory's energy.", "known_errors": ["Against 15 barriers of small molecules on Ru, Rh, Ir and NiAl, derived from measurements (three are those of functionals that match molecular beams, one of them RPBE), the mean absolute error was 0.41 eV (46% of the mean size) in rev-vdW-DF2, 0.50 (55%) in r²SCAN+rVV10, 0.35 (39%) in optB88-vdW and 0.16 (18%) in RPBE. On average rev-vdW-DF2 put the 7 from the gas 0.56 eV (77%) too low, the 5 splittings on the surface 0.29 eV (31%) too low and the 3 recombinations 0.28 eV (22%) too high. In rev-vdW-DF2, 29 differences between them of over 0.2 eV (0.87 on average) were 58% off, and 86% had the right sign. So rev-vdW-DF2 missed our pass mark (0.2 eV and 25%, with differences under 50% off and 85% right in sign). RPBE met it. Trends between faces are barely tested. No measured case had a halogen, a precursor or a large ligand, or was on Mo or a silicide.", "In all 26 whole reactions that were checked against tabulated enthalpies (of metal halides, carbonyls and RuO₄), all four methods put the way from the gaseous precursor to the film too far uphill, by a mean 1.6 to 1.9 eV a molecule (47% to 57% of the mean size). Their spread doesn't show this error, and how it's shared among the steps is unknown.", "A random 162 steps were searched again on PET-MAD alone, about three times as hard and from another seed. In rev-vdW-DF2 its top was over 0.1 eV lower (about 14% of a typical barrier) in 24, and that much higher in 11. Only 10 of the lower ones were converged saddles that lead to the products, and those were at most 0.5 eV lower.", "As a test of the program alone, VASP made r²SCAN+rVV10 single points on the same structures for 1099 steps of smaller fragments without spin. Its barriers differed from our DFT code's by a mean 0.004 eV (0.6% of their mean size), and by at most 0.03."], "outcome": "The top is a saddle that was converged on DFT's forces, with a negative curvature along its mode. DFT relaxations from its two sides gave the structures before and after it. Those could stop at 0.05 eV/Å, so either may be a shelf and no true minimum.", "top_above_the_reactants_eV": {"rev-vdW-DF2": 0.82, "r²SCAN+rVV10": 0.84, "optB88-vdW": 0.84, "RPBE": 0.97, "range": "0.15 eV, 17% of their mean size (0.02 eV without RPBE)"}, "top_above_the_free_molecule_eV": {"rev-vdW-DF2": -0.64, "r²SCAN+rVV10": -1.03, "optB88-vdW": -0.65, "RPBE": 1.22, "range": "2.25 eV, 254% of their mean size (0.39 eV without RPBE)", "signs": "differ, but only by RPBE's"}, "reaction_energy_eV": {"rev-vdW-DF2": -1.36, "r²SCAN+rVV10": -1.67, "optB88-vdW": -1.22, "RPBE": -0.23, "range": "1.44 eV, 129% of their mean size (0.45 eV without RPBE)", "signs": "agree"}, "rates": {"about": "By transition-state theory, at kT/h over the highest in free energy of the top and the two sides, with no tunnelling, diffusion or count of equivalent paths. Where two fragments meet, a constant is per site, and is to be multiplied by both coverages. The adsorbate's atoms vibrate harmonically on a rigid slab, with imaginary modes and those under 50 cm⁻¹ raised to that, which understates the entropy of what is loosely bound.", "°C": [200, 300, 400], "forward": {"rev-vdW-DF2_zero_point_change_to_the_top_eV": -0.15, "rev-vdW-DF2_prefactor_over_the_top_at_300_°C_per_s": "8.0e+12", "log10_rate_constant_per_s": {"rev-vdW-DF2": [5.7, 7.0, 8.0], "r²SCAN+rVV10": [5.5, 6.9, 7.9], "optB88-vdW": [5.5, 6.9, 7.8], "RPBE": [4.1, 5.7, 6.9], "range": [1.6, 1.3, 1.1], "range_without_RPBE": [0.2, 0.1, 0.2]}}, "backward": {"rev-vdW-DF2_zero_point_change_to_the_top_eV": -0.06, "rev-vdW-DF2_prefactor_over_the_top_at_300_°C_per_s": "1.4e+15", "log10_rate_constant_per_s": {"rev-vdW-DF2": [-7.6, -3.5, -0.6], "r²SCAN+rVV10": [-11.1, -6.4, -3.1], "optB88-vdW": [-6.2, -2.4, 0.3], "RPBE": [2.8, 5.1, 6.7], "range": [13.9, 11.5, 9.8], "range_without_RPBE": [4.9, 4.0, 3.4]}}, "from_the_gas": {"about": "Of an ideal gas that is trapped at every collision, and then either leaves or takes this step, on 15 sites a nm².", "collisions_per_site_and_s_at_10_Pa": [4500.0, 4100.0, 3800.0], "log10_chance_per_collision": {"rev-vdW-DF2": [0.0, 0.0, -0.2], "r²SCAN+rVV10": [0.0, 0.0, 0.0], "optB88-vdW": [0.0, 0.0, -0.2], "RPBE": [-17.5, -15.4, -13.8], "range": [17.5, 15.4, 13.8], "range_without_RPBE": [0.0, 0.0, 0.2]}}}, "in_rev-vdW-DF2": {"apart": {"Pt(MeCp)(CH3)3*": "C to 1 Pt (×3)", "Pt(cyclo[C(CH2)CHCHCHCH])(CH3)3*": "Pt to 3 Pt; C to 1 Pt (×5)", "H*": "H to 3 Pt"}, "along_the_path": {"before": {"eV_against_the_top_on_the_structures_mesh": -0.64, "parting_C14–H16_Å": 1.11, "bonded": "C to 1 Pt (×2)"}, "top": {"eV_against_the_top_on_the_structures_mesh": 0.0, "parting_C14–H16_Å": 1.68, "bonded": "H to 1 Pt; C to 1 Pt (×3)"}, "after": {"eV_against_the_top_on_the_structures_mesh": -0.27, "parting_C14–H16_Å": 2.58, "bonded": "H to 1 Pt; C to 1 Pt (×3)"}}, "at_the_top": {"bonds_to_the_slab_Å": {"H16–Pt(s)": [1.61], "C19–Pt(s)": [2.14], "C21–Pt(s)": [2.15], "C25–Pt(s)": [2.29]}, "own_bonds_Å": {"Pt1–C2": 2.05, "Pt1–C6": 2.06, "Pt1–C10": 2.06, "Pt1–C18": 2.33, "C14–C18": 1.38, "C18–C19": 1.49, "C19–C21": 1.52, "Pt1–C23": 2.33, "C21–C23": 1.47, "Pt1–C25": 2.49, "C18–C25": 1.49, "C23–C25": 1.45}, "bader_charge_e": 0.44, "bader_charges_e": {"Pt1": 0.46, "C2": -0.04, "C6": -0.09, "C10": -0.09, "C14": -0.04, "C18": -0.06, "C19": -0.06, "C21": -0.08, "C23": -0.11, "C25": -0.08}, "work_function_eV": {"clean": 5.94, "with_it": 4.33}, "d_band_centre_of_the_bonded_atoms_when_clean_eV": -2.17, "largest_move_of_a_slab_atom_Å": 0.15, "wavenumbers_cm-1": "419i 26 32 41 65 79 91 106 117 123 133 140 159 177 195 215 236 300 327 364 408 419 524 532 542 551 604 657 747 779 791 797 799 808 821 829 834 837 851 856 891 898 938 958 973 1013 1177 1193 1196 1207 1237 1242 1274 1304 1381 1395 1398 1402 1410 1419 1421 1474 1719 2934 2939 2949 3008 3023 3027 3030 3043 3045 3046 3049 3060 3066 3076 3141", "structure_Å": "Pt1 0.00 0.00 4.58; C2 1.15 1.14 5.83; H3 0.61 2.05 6.11; H4 2.05 1.37 5.26; H5 1.41 0.56 6.73; C6 0.65 -1.73 5.49; H7 0.07 -2.56 5.04; H8 1.71 -1.86 5.27; H9 0.48 -1.70 6.57; C10 -1.44 0.20 6.05; H11 -2.22 -0.53 5.78; H12 -1.04 -0.02 7.05; H13 -1.84 1.22 6.01; C14 -0.61 2.54 3.13; H15 -1.62 2.88 3.35; H16 -0.55 3.36 1.66; H17 0.22 3.13 3.51; C18 -0.39 1.25 2.65; C19 -1.42 0.29 2.17; H20 -2.41 0.32 2.65; C21 -0.70 -1.05 2.15; H22 -1.21 -1.93 2.55; C23 0.70 -0.77 2.49; H24 1.49 -1.53 2.53; C25 0.93 0.65 2.36; H26 1.87 1.14 2.66; Pt(s) -0.42 3.35 0.05; Pt(s) -1.85 0.82 0.14; Pt(s) -0.46 -1.59 0.09; Pt(s) 1.06 0.88 0.09"}}, "notes": ["Pt(MeCp)(CH3)3* is taken as it lands from the gas, with no full bond from its Pt to the slab. A form with one may be much lower, and may be the one in which it lands on another face.", "Whatever has over nine atoms other than H is in a wider cell than the rest. Each energy is taken against its own cell's clean slab.", "In RPBE the reactant lies above the free molecule at this structure, so that method's rates here mean little."], "doubts": ["Some of these results are doubtful; see the notes after them."], "notes_on_the_results": {"doubts": ["Pt(cyclo[C(CH2)CHCHCHCH])(CH3)3* has a ring that lies on the slab, and holds its Pt by only one carbon, so it's well on the way to splitting."]}, "run_times": ["a search for a fragment's poses with the learned potential PET-MAD (126 atoms): 1,282 s on 16 vCPUs (Intel Xeon).", "a search for a step's saddles with the learned potential PET-MAD (126 atoms): 2,086 s on 16 vCPUs (AMD EPYC).", "rev-vdW-DF2 search for a saddle and its ends in our DFT code, with the learned potential PET-MAD choosing the steps (126 atoms): 2,226 s on 16 vCPUs (AMD EPYC).", "rev-vdW-DF2 relaxation of a slab in our DFT code (100 atoms): 124 s on 16 vCPUs (Intel Xeon).", "rev-vdW-DF2 single point on a slab in our DFT code, with a search for lower electronic states, 3 runs (100 to 126 atoms): 143 to 1,096 s each on 16 vCPUs (AMD EPYC, Intel Xeon).", "r²SCAN+rVV10 single point on a slab in our DFT code, with a search for lower electronic states, 2 runs (100 to 126 atoms): 306 to 558 s each on 16 vCPUs (AMD EPYC).", "optB88-vdW single point on a slab in our DFT code, with a search for lower electronic states, 2 runs (100 to 126 atoms): 60 to 97 s each on 16 vCPUs (AMD EPYC).", "RPBE single point on a slab in our DFT code, with a search for lower electronic states, 2 runs (100 to 126 atoms): 100 to 179 s each on 16 vCPUs (AMD EPYC, Intel Xeon).", "searches for saddles and their ends with a learned potential, and not DFT (126 atoms): 24 s on one shared H100.", "rev-vdW-DF2 force constants of an adsorbate by finite differences in our DFT code, 5 runs (126 atoms): 1,332 to 3,751 s each on 16 vCPUs (AMD EPYC, Intel Xeon)."]}